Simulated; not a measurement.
{"film": "amorphous In–Ga–Zn oxide (In:Ga:Zn = 2:1:1)", "defect": "an oxygen vacancy", "method": "Plane-wave PAW DFT in VASP 6.6.1, with the potentials In_d, Ga_d_GW, Zn, O and H, at 450 eV, in a periodic amorphous cell of about 72 metal atoms, made self-consistent at the one k-point (¼, ¼, ¼). Each run begins with a rough one in PBEsol, which in a charged cell gives a BRMIX warning, as it starts from neutral atoms. Every run is a single point at a structure that r²SCAN relaxed in our DFT code, in a cell that a learned potential had quenched. A defect's structure is a minimum from a search about one site. It needn't be the lowest there, nor its charge the stable one. The cell has one defect for about 100 O, and a uniform background cancels any charge. Its O are matched to the perfect film's by the least movement, which also names any vacant site, and a distance from the defect is from the nearest of that site and its H. The O K edge is the absorption of X-rays by one O's 1s electron, in the dipole approximation, as the mean of three polarisations. The cell is made self-consistent, without spin, with a whole 1s electron or half of one taken from that O and from the cell, in the meta-GGA r²SCAN or LAK. With that density held, the empty levels are found at four special k-points. A line's energy is its level, plus the cost in total energy of the whole hole in the same functional, plus one constant for each method, which puts crystalline ZnO's highest peak at 537.6 eV, the median of seven published spectra, which span 1.1 eV. Lines are Gaussians, 1 eV wide at half height, and there are no vibrations or excitations of a second electron. Everything is for 528 to 548 eV. The edge is where the cross-section first reaches 0.25 Mb, the mean energy is weighted by it, and a peak is a maximum that stands out by 3% of the highest. An initial-state shift is the depth of r²SCAN's 1s level with no hole, less the mean in the perfect cell. For that, the levels of the half of the atoms that lie furthest from the defect are aligned with the perfect cell's. The O is the hydroxyl's, or at a vacancy the one within 4 Å whose level the vacancy changes most, up or down. It's compared with the O at the same site of the perfect film. A film's spectrum would be the mean over all its O. The initial-state shifts aren't corrected for the charged defect's periodic images or background. In, Ga and Zn count as bonded to O within 2.65, 2.35 and 2.5 Å, and to H within 2.45, 2.2 and 2.25, and H to O within 1.3.", "film's_making": "The film is modelled by 8 cubic, periodic and stoichiometric cells of 171 atoms, with no surface and no hydrogen of their own. A learned potential cooled each from a melt, at 10 K/ps from 1,900 to 700 K, at no pressure. r²SCAN relaxed the cells to zero pressure, though a cube keeps a shear stress of about 1 GPa, and aged them: it put a vacancy (neutral, and +2) or a proton at each O, or a hydride beside each metal atom, relaxed, undid that and relaxed again, and kept any form that was over 0.04 eV lower with no O–O or metal–metal bond. A wider search can still find lower ones. A sputtered or ALD film isn't made so, and its structure may differ.", "known_errors": "At three sites in r²SCAN with a whole hole, a 3×3×3 mesh in place of the four k-points changed the cross-section by 1% on average, and moved the edge and peaks by at most 0.1 eV, though a faint peak can come or go. No larger cell was tried, and no second code has repeated a spectrum.", "lab_check": "Six measured peaks of crystalline β-Ga₂O₃, In₂O₃ and Mg(OH)₂ were compared with our nearest ones. On the scale that we had fixed beforehand, from the highest peaks of ZnO and MgO, r²SCAN's with a whole hole were 1.0 eV off on average, or 30% of the peaks' spacing, which misses our bar of 15%. That matched different peaks of MgO, so after seeing the spectra we set the scale here on ZnO alone. On it the miss is 0.5 eV (15%) with a whole hole in either functional, which is no fresh test. Half a hole does as well on the oxides, but gives no separate first peak in the hydroxide. The heights weren't checked, and we found no measured spectrum of a film like these or of a defect.", "series": "O K edges: oxygen vacancies in amorphous In–Ga–Zn oxide (In:Ga:Zn = 2:1:1)", "cell": {"name": "cell 5, site 146", "atoms_with_no_defect": "In36 Ga18 Zn18 O99", "side_Å": 13.19, "film's_density_g/cm³": 6.1}, "charge": "+2", "metals_about_the_vacant_site_in_the_perfect_film": "InGaZn", "atoms_within_4_Å_of_the_defect_or_described_below,_by_their_numbers_in_this_cell,_xyz_in_Å": "the vacant site: 0.00 0.00 0.00; Ga 42: -0.70 -1.73 0.90; Zn 54: 2.02 0.25 0.50; O 98: 1.26 -1.71 0.60; In 11: -0.79 1.95 -0.86; O 161: 1.42 1.92 -0.26; O 135: -2.35 -0.91 0.66; O 104: -0.77 2.64 1.06; O 75: -2.34 0.93 -1.94; O 153: -0.46 -1.78 2.68; O 147: -0.90 -3.12 -0.31; O 113: 0.28 2.14 -2.70; O 152: 2.67 0.37 2.41; O 119: 2.24 -0.56 -2.80; O 164: 3.67 -0.42 -0.22; In 32: 1.05 -3.46 -0.86; In 29: -3.56 -0.56 -1.07; In 14: 0.94 -0.64 3.74", "O": "atom 98", "is": "the most changed O within 4 Å", "neighbours_(and_how_many_O_each_metal_has)": "Ga at 1.97 Å (4 O), Ga at 1.99 Å (4 O), Zn at 2.11 Å (4 O), In at 2.30 Å (6 O)", "from_the_defect_Å": 2.21, "in_the_perfect_film": "Ga at 1.82 Å (4 O), In at 2.13 Å (5 O), Zn at 2.21 Å (5 O), In at 2.45 Å (6 O)", "moved_from_there_Å": 0.69, "initial-state_shift_in_r²SCAN_eV": 1.23, "of_which_the_change_from_the_perfect_film_eV": 1.51, "absorption_in_the_perfect_film": {"cross-section_in_Mb_at_every_0.5_eV_from_528_eV": {"r²SCAN, whole hole": "0.00 0.00 0.00 0.00 0.00 0.02 0.07 0.17 0.33 0.54 0.75 0.89 0.87 0.70 0.71 0.84 0.83 0.71 0.69 0.78 0.80 0.79 0.79 0.77 0.76 0.71 0.57 0.40 0.33 0.31 0.34 0.33 0.31 0.30 0.29 0.29 0.30 0.31 0.33 0.36 0.39", "r²SCAN, half a hole": "0.00 0.00 0.00 0.00 0.02 0.05 0.12 0.21 0.34 0.52 0.71 0.82 0.74 0.68 0.78 0.91 0.91 0.83 0.85 0.87 0.89 0.99 1.01 0.99 1.00 0.95 0.75 0.56 0.46 0.46 0.45 0.41 0.37 0.35 0.35 0.34 0.35 0.36 0.38 0.40 0.41", "LAK, whole hole": "0.00 0.00 0.00 0.00 0.01 0.02 0.07 0.18 0.34 0.54 0.72 0.85 0.82 0.68 0.72 0.84 0.78 0.65 0.65 0.76 0.76 0.74 0.77 0.76 0.74 0.69 0.54 0.39 0.32 0.31 0.34 0.33 0.31 0.30 0.29 0.29 0.29 0.30 0.33 0.35 0.38"}, "peaks_in_eV_(and_Mb)": {"r²SCAN, whole hole": "533.7 (0.91), 535.7 (0.86), 537.8 (0.81), 543.1 (0.34)", "r²SCAN, half a hole": "533.5 (0.82), 535.7 (0.93), 538.8 (1.01)", "LAK, whole hole": "533.7 (0.87), 535.6 (0.84), 537.7 (0.78), 539.1 (0.77), 543.1 (0.34)"}, "edge_eV": {"r²SCAN, whole hole": 531.75, "r²SCAN, half a hole": 531.68, "LAK, whole hole": 531.72}, "mean_energy_eV": {"r²SCAN, whole hole": 538.43, "r²SCAN, half a hole": 538.73, "LAK, whole hole": 538.45}}, "absorption_with_the_defect": {"cross-section_in_Mb_at_every_0.5_eV_from_528_eV": {"r²SCAN, whole hole": "0.00 0.00 0.00 0.00 0.00 0.00 0.01 0.05 0.20 0.55 0.87 1.00 1.30 1.46 1.14 0.81 0.65 0.63 0.59 0.55 0.56 0.58 0.54 0.52 0.52 0.49 0.49 0.49 0.47 0.44 0.45 0.48 0.47 0.41 0.34 0.30 0.32 0.34 0.37 0.39 0.37", "r²SCAN, half a hole": "0.00 0.00 0.00 0.00 0.00 0.00 0.03 0.09 0.26 0.48 0.60 0.77 1.23 1.67 1.45 1.10 0.96 0.83 0.69 0.67 0.73 0.72 0.68 0.68 0.64 0.62 0.61 0.58 0.53 0.53 0.59 0.61 0.56 0.47 0.40 0.38 0.40 0.42 0.43 0.41 0.40", "LAK, whole hole": "0.00 0.00 0.00 0.00 0.00 0.00 0.02 0.09 0.26 0.59 0.83 0.96 1.29 1.42 1.09 0.76 0.62 0.60 0.55 0.50 0.53 0.55 0.51 0.51 0.50 0.47 0.48 0.47 0.44 0.42 0.43 0.47 0.46 0.41 0.34 0.31 0.32 0.35 0.38 0.39 0.37"}, "peaks_in_eV_(and_Mb)": {"r²SCAN, whole hole": "534.4 (1.47), 543.6 (0.48)", "r²SCAN, half a hole": "534.5 (1.68), 538.1 (0.74), 543.4 (0.61)", "LAK, whole hole": "534.3 (1.44), 538.4 (0.55), 543.7 (0.47)"}, "edge_eV": {"r²SCAN, whole hole": 532.09, "r²SCAN, half a hole": 531.98, "LAK, whole hole": 531.98}, "mean_energy_eV": {"r²SCAN, whole hole": 538.43, "r²SCAN, half a hole": 538.66, "LAK, whole hole": 538.42}}, "change_from_the_perfect_film_eV": {"edge": {"r²SCAN, whole hole": 0.34, "r²SCAN, half a hole": 0.3, "LAK, whole hole": 0.26}, "mean energy": {"r²SCAN, whole hole": 0.0, "r²SCAN, half a hole": -0.07, "LAK, whole hole": -0.03}}, "run_times": ["r²SCAN ground state, with core levels and field gradients, in VASP, 2 runs (170 to 171 atoms): 479 to 950 s each on 16 vCPUs (AMD EPYC).", "r²SCAN single point with a core hole, and its absorption at that density, in VASP, 2 runs (170 to 171 atoms): 2,384 to 2,507 s each on 16 vCPUs (AMD EPYC).", "r²SCAN single point with half a core hole, and its absorption at that density, in VASP, 2 runs (170 to 171 atoms): 2,836 to 3,389 s each on 16 vCPUs (AMD EPYC).", "LAK single point with a core hole, and its absorption at that density, in VASP, 2 runs (170 to 171 atoms): 2,659 to 6,158 s each on 16 vCPUs (AMD EPYC).", "LAK ground state, with core levels and field gradients, in VASP, 2 runs (170 to 171 atoms): 784 to 980 s each on 16 vCPUs (AMD EPYC, Intel Xeon)."]}